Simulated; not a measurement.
{"formula": "C3H12GaP", "space_group": "P2_1/m", "property": "orbital make-up of the electronic states", "method": {"name": "r²SCAN+rVV10, with Löwdin's projections of the states", "program": "our DFT code", "known_error": "In our tests on 61 crystals, our DFT code and VASP agreed within 0.05 eV on a centre and 1 point on a share nine times in ten, but another choice of orbitals often changes a share by 10 to 60% of itself, and typically moves a centre by 0.1 eV, or by 0.3 for an early metal's d and 0.7 for a metal's p."}, "notes": ["Our DFT code projects the states on free atoms' orbitals, made orthogonal by Löwdin's method, and our own script averages over energy, so counts and shares are approximate.", "A shell's centre is the mean energy of the middle 80% of its filled states, over all its element's atoms, and its marks are the means around their 10% and 90% points. Its count includes its share of the bonds, so a formally empty shell has one too.", "The shares of the highest filled and the lowest empty state are means over any states that are degenerate with them. Those within 0.3 eV can differ, since a flatter band nearby can outweigh that state.", "The rest of the states lies in shells that aren't named, such as most elements' outer s, or in no orbital, as between the atoms.", "The remaining notes are on the crystal's structure and ground state.", "In a crystal of molecules, the gap in r²SCAN+rVV10 was typically 35 to 45% narrower than by G₀W₀ in our tests."], "structure": {"cell": {"a": 5.785, "b": 9.009, "c": 7.02, "beta": 114.9}, "sites": [["Ga", "2e", 0.1101, 0.25, 0.1253], ["C", "2e", 0.7932, 0.25, 0.5783], ["C", "4f", 0.2699, 0.0911, 0.7371], ["P", "2e", 0.1123, 0.25, 0.7868], ["H", "2e", 0.7974, 0.25, 0.4242], ["H", "2e", 0.8185, 0.25, 0.0769], ["H", "4f", 0.1853, -0.0109, 0.7625], ["H", "4f", 0.2493, 0.103, 0.2327], ["H", "4f", 0.2529, 0.0941, 0.576], ["H", "4f", 0.3083, 0.6516, 0.4075], ["H", "4f", 0.4712, 0.0932, 0.8458]], "relaxed_in": "r²SCAN+rVV10", "starting_structure": "a measured one from the Crystallography Open Database"}, "values": {"filled_shells": {"Ga 4s": {"electrons_per_atom": 1.0, "centre_eV": -4.93, "lower_mark_eV": -7.0, "upper_mark_eV": -4.0}, "Ga 4p": {"electrons_per_atom": 2.1, "centre_eV": -0.48, "lower_mark_eV": -2.8, "upper_mark_eV": -0.2}, "C 2p": {"electrons_per_atom": 3.6, "centre_eV": -3.98, "lower_mark_eV": -6.2, "upper_mark_eV": -2.2}, "P 3p": {"electrons_per_atom": 2.8, "centre_eV": null, "lower_mark_eV": null, "upper_mark_eV": -0.3}, "H 1s": {"electrons_per_atom": 0.8, "centre_eV": -3.49, "lower_mark_eV": -9.1, "upper_mark_eV": -0.4}}, "shares_within_0.3_eV_of_the_valence_band_top_percent": {"H 1s": 38, "Ga 4p": 26, "P 3p": 21, "C 2p": 11, "the rest": 4}, "shares_within_0.3_eV_of_the_conduction_band_bottom_percent": {"Ga 4p": 23, "H 1s": 21, "P 3p": 20, "C 2p": 7, "the rest": 29}, "shares_of_the_highest_filled_state_percent": {"P 3p": 33, "H 1s": 26, "Ga 4p": 22, "C 2p": 14, "the rest": 5}, "shares_of_the_lowest_empty_state_percent": {"Ga 4p": 23, "H 1s": 21, "P 3p": 21, "C 2p": 6, "the rest": 29}}, "ground_state": {"method": "r²SCAN+rVV10", "program": "our DFT code", "energy_above_hull_meV_per_atom": 144, "magnetic_order": "none"}, "notes_on_the_results": {"notes": ["Part of P 3p lies far down, among the s bands, which pull its lower mark down to −11.4 eV, and can pull its centre too, which comes out at −3.75 eV, so neither is given as a value.", "Energies are from the valence-band top, and states are counted down to −12 eV, or −17 for Ga 4s, Ga 4p, C 2p and P 3p. A shell may have gaps between its marks, so its centre is a mean and needn't be a level. Weight in a distant band can pull a mark far out, and the centre too.", "The remaining notes are on the crystal's structure and ground state.", "Its volume ends 5% smaller than in the measured structure from which it began. The calculation leaves out thermal and zero-point expansion."]}, "run_times": {"this_property": ["Our DFT code, r²SCAN+rVV10 single point with density of states (34 atoms, 60 k-points, 594-point k-mesh for the density of states): 39 s on 16 vCPUs (AMD EPYC)."]}}